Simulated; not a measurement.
{"formula": "Ba5Y8Mn4O21", "space_group": "I4/m", "property": "band gap and magnetic moments under pressure", "method": {"name": "r²SCAN+U (U = 1.7 eV on Mn), from cells of slightly less and more volume with the shape and atoms relaxed, at 0 K", "program": "dft", "known_error": "In our tests of r²SCAN on nine mostly stiff crystals without moments, the gap's dE/d ln V was on average 1.0 eV from the measured one and its dE/dP 7 meV per GPa, though a soft crystal's error per GPa can be many times that, and those tests say nothing of a magnet's slopes."}, "notes": ["The remaining notes are on the crystal's structure and ground state.", "In our tests on oxides of divalent Mn or Ni, the gap in r²SCAN with a U was mostly too narrow, by up to 1.8 eV.", "r²SCAN+U can choose the wrong magnetic order, or give one to a crystal that really has none."], "caution": "The crystal's structure or ground state is in some doubt; see the notes after the results.", "structure": {"cell": {"a": 13.876, "c": 5.751}, "sites": [["Ba", "2a", 0, 0, 0], ["Ba", "8h", 0.139, 0.4657, 0], ["Y", "8h", 0.1696, 0.7519, 0], ["Y", "8h", 0.3582, 0.5889, 0], ["Mn", "8h", 0.0402, 0.2492, 0], ["O", "2b", 0, 0, 0.5], ["O", "8h", 0.038, 0.6269, 0], ["O", "16i", 0.0485, 0.8222, 0.2511], ["O", "16i", 0.1489, 0.2574, 0.2507]], "relaxed_in": "r²SCAN+U (U = 1.7 eV on Mn)", "starting_structure": "a calculated one from the Materials Project"}, "values": {"gap_slope_with_pressure_meV_per_GPa": -29.2, "gap_slope_with_log_volume_eV": 3.6, "least_direct_gap_slope_with_log_volume_eV": 3.62, "log_moment_slope_with_log_volume": 0.05, "hydrostatic_bulk_modulus_GPa": 123}, "ground_state": {"method": "r²SCAN+U", "program": "dft", "energy_above_hull_meV_per_atom": 0, "band_gap_eV": 2.39, "magnetic_order": "antiferromagnetic"}, "notes_on_the_results": {"notes": ["With 2% less and more volume (steps of 0.02 in ln V), and the shape and atoms relaxed, in the same magnetic order, the pressure changes by +2.58 and −2.35 GPa, which is a bulk modulus of 123 GPa. Each 1% of volume changes a by 0.36% and c by 0.28%.", "The r²SCAN+U gap changes by −73 meV when squeezed and by +71 meV when stretched, so dE/d ln V is 3.60 eV and dE/dP is −29.2 meV per GPa.", "The least direct gap changes by −73 meV when squeezed and by +72 meV when stretched, so its dE/d ln V is 3.62 eV and its dE/dP is −29.4 meV per GPa.", "The integral of the spin density's size, which is 0.52 μB per atom, changes by −0.10% when squeezed and by +0.10% when stretched, so d ln m/d ln V is 0.05.", "The remaining notes are on the crystal's structure and ground state.", "In rougher runs, whose k-points may differ, another magnetic order has nearly the lowest one's energy, and a gap in r²SCAN+U that is about 0.3 eV narrower."]}, "run_times": {"this_property": ["r²SCAN+U relaxation in a fixed cell, 9 runs (76 atoms, 40 k-points, spin-polarised): from 3.5 min (2 steps) to 7.9 min (5 steps) on 16 vCPUs (AMD EPYC), summing to 56 min.", "r²SCAN+U single point with band energies, 3 runs (76 atoms, 40 k-points, bands at 42 k-points, spin-polarised): 3.7 to 4.2 min each on 16 vCPUs (AMD EPYC), summing to 12 min.", "Together these used 18 vCPU-hours."]}}